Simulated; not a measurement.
{"formula": "AgGaGeS4", "space_group": "I-4", "property": "point defect", "of": {"defect": "Sr on Ag's site"}, "method": {"name": "r²SCAN supercell at one k-point, searched from several starting structures in PBEsol, corrected for its size, and set against HSE06's band edges", "program": "VASP 6.6.1, with our DFT code for the band edges and the permittivity, and pydefect 0.10.1 for the correction"}, "notes": ["Charges from +1 to −3 were calculated, in a supercell of 56 atoms whose images lie 11.5 Å apart. There, at one mean-value k-point, away from Γ, VASP relaxed 20 defect structures with PBEsol, and then, with r²SCAN, the best at each charge that the defect held. A relaxation stops, often at its first step in the second functional, once it is predicted to gain under 4 meV more in the first or 8 meV in the second, and that gain is counted. One that runs out of steps may have up to 50 meV left. The size correction (after Kumagai and Oba) uses a static permittivity of 8.4 to 8.8 by axis.", "The remaining notes are on the crystal's structure and ground state.", "r²SCAN puts Cu's and Ag's filled d levels too high, so such a compound's gap is typically 0.6 to 1.1 eV too narrow, and can close."], "caution": "Some of these results are doubtful; see the notes after them.", "structure": {"cell": {"a": 5.737, "c": 9.675}, "sites": [["Ag", "2a", 0, 0, 0], ["Ga", "2b", 0, 0, 0.5], ["Ge", "2c", 0, 0.5, 0.25], ["S", "8g", 0.2187, 0.2435, 0.3646]], "relaxed_in": "r²SCAN", "starting_structure": "a calculated one from the Alexandria database"}, "values": {"host_band_gap_eV": 3.07, "stable_charges": null, "transition_levels": [{"charges": "+1/0", "above_valence_band_eV": null, "below_conduction_band_eV": null}, {"charges": "0/-1", "above_valence_band_eV": null, "below_conduction_band_eV": null}, {"charges": "-1/-3", "above_valence_band_eV": 2.95, "below_conduction_band_eV": 0.12}], "formation_energy_with_fermi_level_at_valence_band_top_eV": {"+1": -0.08, "0": null, "-1": 4.44, "-2": 7.48, "-3": 10.34}, "formation_energy_with_fermi_level_in_mid_gap_eV": null, "growth_for_these_energies": {"favours_the_defect": "most", "chemical_potentials_from_elements_at_0_K_eV": {"Sr": -4.62, "Ag": -0.02}, "in_equilibrium_with": ["elemental Ge", "solid GeS₂ from the Materials Project", "solid SrGa₂S₄ from the Materials Project", "solid SrAg₂GeS₄ from OQMD"]}, "unpaired_electrons": {"+1": 0, "0": 1, "-1": 0, "-3": 0}}, "ground_state": {"method": "r²SCAN", "program": "our DFT code", "energy_above_hull_meV_per_atom": 0, "magnetic_order": "none"}, "notes_on_the_results": {"notes": ["Aligned by the mean electrostatic potential, HSE06's valence-band top lies 0.52 eV below r²SCAN's, and its conduction-band bottom 0.22 eV above r²SCAN's, whose gap is 2.33 eV with the supercell's settings. Unless it is said below, a deep level stays put while those edges move, so its depth changes by that edge's shift.", "The level (−1/−3) takes more than one electron at once, but there the charge −2 lies 0.09 eV higher, so near that a negative U isn't shown.", "At a charge of +1, it has 4 S at 2.76 to 2.86 Å, where Ag had 4 S at 2.55 Å, and lies 0.4 Å off the site. At a charge of −1, it has 5 S at 2.72 to 3.09 Å, where Ag had 4 S at 2.55 Å, and lies 0.7 Å off the site, and 3 S atoms have moved 0.6 to 0.8 Å off their sites. At a charge of −3, it has 5 S at 2.74 to 3.31 Å and 1 Ge at 3.19 Å, where Ag had 4 S at 2.55 Å, and lies 0.5 Å off the site, and 4 S atoms have moved 0.6 to 0.8 Å off their sites. At a charge of 0 the defect has the localised electron. 29% of its orbital is on one Ge, with 50% in all on three S nearby. The Ge's 4 bonds to S, of 2.21 to 2.25 Å, lengthen by between 0.09 and 0.22 Å. The Ge moves 0.21 Å relative to those neighbours.", "The following capture's numbers are only for information, and aren't settled, since the energy of one of its two charges isn't. At a charge of 0 the defect can capture a hole from the valence-band top, which frees 2.21 eV. The atoms then move, by 4.8 amu^½ Å in mass-weighted distance, and give 0.94 eV to phonons, so the emission peaks at 1.26 eV. Of that relaxation, 0.11 eV is the correction for the cell's size, mostly for the ions' polarisation beyond it. The motion and its forces are only those within the cell. By the forces that set off that motion, the phonons' mean energy is 28 meV, and so the Huang–Rhys factor is 33. That makes the band 0.39 eV wide at half its height in the cold, and 0.55 eV at 300 K. The two states' parabolas cross 0.42 eV up, which is the classical barrier to capture without light. Any error in HSE06's gap passes into these energies.", "At a charge of −3 at least one starting structure didn't settle, or rearranged the whole cell, and is left out. That near the conduction-band bottom, and at so high a charge, (−1/−3) may not lie in the gap at all, given the error of the correction for the cell's size.", "At a charge of 0 the electron is loosely trapped. In our tests such ones came out up to 1.1 eV deeper than in HSE06, so that charge's energy and levels aren't settled. That charge may be the lowest in mid-gap, so the energy there isn't settled.", "These numbers aren't settled, and are only for information. The charges that came out stable are +1, 0, −1 and −3. With the Fermi level at the valence-band top, the formation energy came out at 2.12 eV at a charge of 0. A localised carrier's energy is from an orbital of the distorted cell without it, and moves with its band edge from r²SCAN to HSE06. Counted from the valence-band top, the runs put the level (+1/0) at 2.21 eV and the level (0/−1) at 2.31 eV. In mid-gap the formation energy came out at 1.45 eV.", "With the Fermi level less than 0.08 eV above the valence-band top its energy is below zero, so it would form until it had pushed the Fermi level back.", "The level (−1/−3) lies inside r²SCAN's own conduction band, and would leave the gap if it moved with that edge to HSE06's. By this method, the last electron at a charge of −3 is bound hardly more deeply, if at all, than one that traps itself in the perfect crystal, which gains perhaps 0.24 eV with its self-interaction avoided. So it may belong or pass to the host, and that charge may not be stable. This Sr has its usual valence at a charge of +1, so at −3 the last electrons may be trapped on the host's atoms beside it. Only the nearest neighbours are listed, so longer bonds may be left out. HSE06 often makes so wide a gap too narrow, by a few tenths of an eV or, in the widest, by over 2 eV, so levels may lie further from one edge or both than is given, and one just inside the true gap may be missed. The edges' error also passes into the formation energies of charged states, and of those with a shallow or localised carrier.", "The remaining notes are on the crystal's structure and ground state.", "Learned potentials relaxed some other structures of this formula and put them higher, and DFT didn't calculate them, so one may still be lower."], "on_the_method": {"known_error": "Twenty donors' levels were 0.15 eV from measured ones on average, but the seven deeper than 0.1 eV were 0.4 off and the worst 1.4; formation energies were 0.5 eV off for Schottky and Frenkel pairs, nearly all in halides, and a like calculation of neutral oxygen vacancies was 0.8 eV off."}}, "run_times": {"this_property": ["Our DFT code, r²SCAN single point (7 atoms, 4×4×4 k-mesh): 5 s on 4 vCPUs (AMD EPYC).", "Our DFT code, HSE06 single point with band energies (7 atoms, 4×4×4 k-mesh, bands at 3 k-points): 47 s on 16 vCPUs (AMD EPYC).", "Our DFT code, r²SCAN single point with band energies (7 atoms, 5×5×5 k-mesh, bands at 4 k-points): 8 s on 4 vCPUs (AMD EPYC).", "Our DFT code, r²SCAN DFPT Γ-point phonons, permittivity and Born charges with their ground state (7 atoms, 5×5×5 k-mesh, further k-points of its own for the field's response): 24 s on 16 vCPUs (AMD EPYC).", "pydefect, finite-size charge corrections, 30 runs: 2 to 4 s each on 4 vCPUs (Intel Xeon), summing to 70 s.", "Its runs, timed or not, include those on the perfect crystal, and any on an element, but not those behind its hull of competing phases."]}}